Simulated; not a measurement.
{"formula": "Pr4O4S3", "space_group": "Amm2", "property": "effective masses", "method": {"name": "r²SCAN without spin–orbit coupling or phonons, as the bare bands' conductivity masses, averaged over each edge's carriers at 300 K", "program": "Our DFT code and BoltzTraP2 26.3.1", "known_error": "We have no test with 4f electrons in the core, and in our tests against HSE06 with spin–orbit coupling, r²SCAN's mean masses were 8% off for the electrons of 12 semiconductors and 13% off for the holes of nine, which were mostly too light."}, "notes": ["A carrier's mass is the harmonic mean over directions.", "The distance to the next band is the least at one k-point, among the states within 0.1 eV of the edge.", "Real 4f levels, which are left out, can lie within the gap, and then take the place of a band edge.", "Coordinates of k are in the reciprocal axes of the conventional cell.", "The remaining notes are on the crystal's structure and ground state.", "Pr is calculated as trivalent, with its 4f electrons held in the core, so their moment and levels are left out. Its PAW file is pslibrary's, regenerated with an added f projector that was set by agreement with VASP.", "Pr's filled 4f level can really lie above the anions' bands, and narrow the gap greatly.", "The gap in r²SCAN is usually too narrow, unless a real 4f level lies inside it."], "values": {"electron_mass_mₑ": 0.48, "electron_masses_by_direction_mₑ": {"along a": 0.19, "along b": 1.4, "along c": 2.8}, "electron_density_of_states_mass_mₑ": 0.83, "effective_density_of_conduction_states_at_300_K_per_cm3": 1.9e+19, "conduction_bottom_at": "zone-boundary point k = (0.5, 0, 0)", "distance_to_the_next_conduction_band_eV": 0.84, "hole_mass_mₑ": 1.3, "hole_masses_by_direction_mₑ": {"along b": 0.62, "along c": 3.1, "along a": 3.2}, "hole_density_of_states_mass_mₑ": 1.8, "effective_density_of_valence_states_at_300_K_per_cm3": 5.9e+19, "valence_top_at": "zone-boundary point k = (0.5, 0, 0)", "distance_to_the_next_valence_band_eV": 0.26}, "structure": {"cell": {"a": 8.451, "b": 3.989, "c": 12.756}, "sites": [["Pr", "2a", 0, 0, 0], ["Pr", "2b", 0.5, 0, 0.0185], ["Pr", "4c", 0.2348, 0, 0.6933], ["O", "2a", 0, 0, 0.5934], ["O", "2b", 0.5, 0, 0.6217], ["O", "4c", 0.2436, 0, 0.0909], ["S", "2a", 0, 0, 0.3169], ["S", "4c", 0.3727, 0, 0.3562]], "relaxed_in": "r²SCAN", "starting_structure": "a calculated one from the Alexandria database"}, "ground_state": {"method": "r²SCAN", "program": "our DFT code", "energy_above_hull_meV_per_atom": 15, "magnetic_order_without_4f_moments": "none"}, "run_times": {"this_property": ["Our DFT code, r²SCAN single point with band energies (11 atoms, 48 k-points, bands at 66 k-points): 23 s on 4 vCPUs (Intel Xeon).", "Our DFT code, r²SCAN single point with band energies, 5 runs (11 atoms, 48 k-points): from 5 s (bands at 124 k-points) to 25 s (bands at 320 k-points) on 16 vCPUs, summing to 65 s.", "BoltzTraP2, band interpolation and Boltzmann transport (11 atoms, 5 bands, 614 irreducible k-points): 31 s on 4 vCPUs (AMD EPYC).", "Together these used 21 vCPU-minutes."]}}